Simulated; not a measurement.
{"formula": "Cs4CaNp3O12", "space_group": "Im-3m", "property": "orbital make-up of the electronic states", "method": {"name": "r²SCAN+U (U = 1 eV on Np), with Löwdin's projections of the states", "program": "dft", "known_error": "We haven't tested it with a U on an f shell, and without a U another choice of orbitals often changes a share by 10 to 60% of itself, and typically moves a centre by 0.1 eV, or by 0.3 for an early metal's d and 0.7 for a metal's p."}, "notes": ["The DFT code projects the states on free atoms' orbitals, made orthogonal by Löwdin's method, and our own script averages over energy, so counts and shares are approximate.", "A shell's centre is the mean energy of the middle 80% of its filled states, over all its element's atoms, and its marks are the means around their 10% and 90% points. Its count includes its share of the bonds, so a formally empty shell has one too.", "What a shell has below the lowest energy that is counted, as in the 2s bands of N, O and F, is left out, so its count can be short.", "Energies are from the valence-band top, and states are counted down to −12 eV, or −17 for Cs 5p. A shell may have gaps between its marks, so its centre is a mean and needn't be a level. Weight in a distant band can pull a mark far out, and the centre too.", "The U lowers the filled states of the shell that it acts on and raises the empty ones, so these figures depend on its size.", "In reality the 5f states of Np are much changed by spin–orbit coupling and by correlation, which are left out, so their figures are only a rough guide.", "The shares of the highest filled and the lowest empty state are means over any states that are degenerate with them. Those within 0.3 eV can differ, since a flatter band nearby can outweigh that state.", "The rest of the states lies in shells that aren't named, such as most elements' outer s, or in no orbital, as between the atoms. Most metals' empty p shells aren't projected on, so their neighbours' counts and shares take in part of that weight.", "The empty d shell of Ca is projected on for the shares, and not for the counts.", "The empty d shell of Cs isn't projected on, so the other atoms' shares take in part of that weight.", "The d shells of Ca and Np are wide enough to take in part of the neighbours' states, so their weight in the filled states can be too high.", "These states are calculated without spin–orbit coupling, which would split Cs 5p.", "The remaining notes are on the crystal's structure and ground state.", "The ground state's moments on neptunium are the spins alone, without the orbital moments that spin–orbit coupling brings. The real moments on neptunium, and their order, may be quite different, or they may vanish.", "With spin–orbit coupling a gap in r²SCAN+U is usually too narrow, so it needn't be nearer the real one than the gap without.", "r²SCAN+U can choose the wrong magnetic order, or give one to a crystal that really has none."], "caution": "The crystal's structure or ground state is in some doubt; see the notes after the results.", "values": {"filled_shells": {"Cs 5p": {"electrons_per_atom": 5.9, "centre_eV": -6.08, "lower_mark_eV": -6.5, "upper_mark_eV": -3.7}, "Np 6d": {"electrons_per_atom": 1.7, "centre_eV": -3.01, "lower_mark_eV": -6.1, "upper_mark_eV": -1.5}, "Np 5f": {"electrons_per_atom": 3.6, "centre_eV": -1.36, "lower_mark_eV": -2.5, "upper_mark_eV": -0.4}, "O 2p": {"electrons_per_atom": 4.7, "centre_eV": -1.84, "lower_mark_eV": -3.6, "upper_mark_eV": -0.4}}, "shares_within_0.3_eV_of_the_valence_band_top_percent": {"O 2p": 87, "Np 5f": 5, "the rest": 7}, "shares_within_0.3_eV_of_the_conduction_band_bottom_percent": {"Np 5f": 89, "O 2p": 8, "Np 6d": 1, "the rest": 2}, "shares_of_the_highest_filled_state_percent": {"O 2p": 84, "Np 5f": 4, "the rest": 12}, "shares_of_the_lowest_empty_state_percent": {"Np 5f": 95, "O 2p": 2, "the rest": 2}}, "structure": {"cell": {"a": 8.778}, "sites": [["Cs", "8c", 0.25, 0.25, 0.25], ["Ca", "2a", 0, 0, 0], ["Np", "6b", 0, 0.5, 0.5], ["O", "12d", 0.25, 0, 0.5], ["O", "12e", 0.2806, 0, 0]], "relaxed_in": "r²SCAN+U (U = 1 eV on Np)", "starting_structure": "a calculated one from the Alexandria database"}, "ground_state": {"method": "r²SCAN+U", "program": "dft", "energy_above_hull_meV_per_atom": 32, "magnetic_order": "antiferromagnetic"}, "notes_on_the_results": {"notes": ["The highest energy at which Cs 5p holds most of the states is −5.69 eV, and the next band begins 1.75 eV above that.", "The remaining notes are on the crystal's structure and ground state.", "The electrons with a U may settle in several states, and this is the lowest that a search found in this cell.", "The ground state's band edges weren't searched for again with spin–orbit coupling, so its gap with that may be too wide."]}, "run_times": {"this_property": ["r²SCAN+U single point with density of states, 2 runs (40 atoms, 3×3×3 k-mesh, 7×7×7 k-mesh for the density of states, spin-polarised): 78 s to 2.2 min each on 16 vCPUs (Intel Xeon).", "Of these, the runs added for the analysis of the shells (methods run: r²SCAN+U) used 21 vCPU-minutes.", "Of these, the runs added for the analysis of the band edges (methods run: r²SCAN+U) used 35 vCPU-minutes.", "A calculation may also rest on runs that weren't added for it."]}}